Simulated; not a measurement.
{"formula": "Hf5MoN6", "space_group": "C2/m", "property": "Bader charges", "method": {"name": "r²SCAN, with Bader's analysis of the density", "program": "our DFT code", "known_error": "In our tests on over 100 crystals, our DFT code's and VASP's mean charges of an element differed by 0.01 e in the median, and by about 0.3 e at most, in perchlorates, where our DFT code's match a calculation with all the electrons."}, "notes": ["Sites are numbered by element in the order of the structure's list, and are given only where an element's atoms differ by 0.05 e or more.", "A Bader charge is not an oxidation state: in a salt it's usually smaller, and in an alloy it also counts how the atoms share the space.", "Our own script averages the atoms' charges, and gives any maximum of the density on a bond between two like atoms of a non-metal or metalloid to those atoms.", "Electrons between the atoms, as in an electride, count as an atom's unless the density has a maximum there.", "The values leave out spin–orbit coupling."], "values": {"mean_charges_e": {"Hf": 2.11, "Mo": 1.07, "N": -1.94}, "charges_of_unlike_sites_e": {"Hf1": 2.09, "Hf2": 2.08, "Hf3": 2.14}, "mean_basin_volumes_Å3": {"Hf": 10.7, "Mo": 13.7, "N": 11.5}}, "structure": {"cell": {"a": 5.514, "b": 9.551, "c": 5.49, "beta": 109.17}, "sites": [["Hf", "2a", 0, 0, 0], ["Hf", "4g", 0, 0.3427, 0], ["Hf", "4h", 0, 0.1658, 0.5], ["Mo", "2d", 0, 0.5, 0.5], ["N", "4i", 0.2394, 0, 0.747], ["N", "8j", 0.2434, 0.1723, 0.2439]], "relaxed_in": "r²SCAN", "starting_structure": "a calculated one from the Alexandria database"}, "ground_state": {"method": "r²SCAN", "program": "our DFT code", "energy_above_hull_meV_per_atom": 105, "magnetic_order": "none"}, "run_times": {"this_property": ["Our DFT code, r²SCAN single point with Bader charges (12 atoms, 9×9×9 k-mesh): 23 s on 16 vCPUs (AMD EPYC)."]}}